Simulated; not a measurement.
{"formula": "Y6Mg23Te", "space_group": "Fm-3m", "property": "electric field gradients and quadrupole couplings", "method": {"name": "r²SCAN", "program": "dft", "known_error": "In our tests on 74 crystals, 83 quadrupole couplings of various elements lay typically 10% from the measured ones, and within 25% four times in five, though small ones can be far off."}, "notes": ["The gradients are for atoms at rest. Vzz is the tensor's principal value of largest size. A coupling is the size of eQVzz/h, for the isotope's tabulated quadrupole moment Q (Stone, IAEA, INDC(NDS)-0833, 2021). A site's number counts its element's sites in the structure's order.", "Spin–orbit coupling is left out, which can move the gradients at and beside Te. In our tests it moved some heavy elements' by next to nothing, and Bi's in Bi₂Se₃ by over half."], "caution": "Some of these results are doubtful; see the notes after them.", "values": {"sites": {"Y": {"Vzz_1e21_V_per_m2": 2.05, "asymmetry": 0.0}, "Mg1": {"Vzz_1e21_V_per_m2": 0.0}, "Mg2": {"Vzz_1e21_V_per_m2": -0.54, "asymmetry": 0.41, "Vzz_axis": "along ⟨110⟩", "isotope": "25Mg", "quadrupole_coupling_size_MHz": 2.59, "highest_NQR_line_MHz": 0.753}, "Mg3": {"Vzz_1e21_V_per_m2": 0.07, "asymmetry": 0.0, "Vzz_axis": "along ⟨111⟩ (towards a neighbouring Mg)", "isotope": "25Mg", "quadrupole_coupling_size_MHz": 0.339, "highest_NQR_line_MHz": 0.102}, "Mg4": {"Vzz_1e21_V_per_m2": 0.41, "asymmetry": 0.0, "Vzz_axis": "along ⟨111⟩", "isotope": "25Mg", "quadrupole_coupling_size_MHz": 1.95, "highest_NQR_line_MHz": 0.586}, "Te": {"Vzz_1e21_V_per_m2": 0.0}}}, "structure": {"cell": {"a": 14.339}, "sites": [["Y", "24e", 0.2886, 0, 0], ["Mg", "4a", 0, 0, 0], ["Mg", "24d", 0, 0.25, 0.25], ["Mg", "32f", 0.1217, 0.1217, 0.1217], ["Mg", "32f", 0.331, 0.331, 0.331], ["Te", "4b", 0.5, 0.5, 0.5]], "relaxed_in": "r²SCAN", "starting_structure": "a guess, made by putting other elements into another crystal's structure, and relaxing or resizing it with learned potentials"}, "ground_state": {"method": "r²SCAN", "program": "dft", "energy_above_hull_meV_per_atom": 0, "magnetic_order": "none"}, "notes_on_the_results": {"notes": ["At Mg3, a coarser mesh of k-points changes the gradient by 12%.", "At Y, a coarser mesh of k-points may change the gradient by up to a quarter, or by 0.04 × 10²¹ V/m² where it is small."]}, "run_times": {"this_property": ["r²SCAN single point with electric field gradients (30 atoms, 5×5×5 k-mesh): 12 s on 16 vCPUs (Intel Xeon).", "r²SCAN single point with electric field gradients (30 atoms, 4×4×4 k-mesh): 34 s on 4 vCPUs (Intel Xeon).", "Together these used 5.5 vCPU-minutes."]}}